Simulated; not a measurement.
{"formula": "CaLaPdPt", "space_group": "Amm2", "property": "Bader charges", "method": {"name": "r²SCAN, with Bader's analysis of the density", "program": "our DFT code", "known_error": "In our tests on over 100 crystals, our DFT code's and VASP's mean charges of an element differed by 0.01 e in the median, and by about 0.3 e at most, in perchlorates, where our DFT code's match a calculation with all the electrons."}, "notes": ["A Bader charge is not an oxidation state: in a salt it's usually smaller, and in an alloy it also counts how the atoms share the space.", "Our own script averages the atoms' charges, and gives any maximum of the density on a bond between two like atoms of a non-metal or metalloid to those atoms.", "Electrons between the atoms, as in an electride, count as an atom's unless the density has a maximum there.", "The values leave out spin–orbit coupling."], "values": {"mean_charges_e": {"Ca": 1.37, "La": 1.45, "Pd": -1.25, "Pt": -1.57}, "mean_basin_volumes_Å3": {"Ca": 13.9, "La": 22.9, "Pd": 28.0, "Pt": 31.8}}, "structure": {"cell": {"a": 4.526, "b": 3.955, "c": 10.788}, "sites": [["Ca", "2a", 0, 0, 0], ["La", "2b", 0.5, 0, 0.277], ["Pd", "2a", 0, 0, 0.7179], ["Pt", "2b", 0.5, 0, 0.5542]], "relaxed_in": "r²SCAN", "starting_structure": "a calculated one from the Alexandria database"}, "ground_state": {"method": "r²SCAN", "program": "our DFT code", "energy_above_hull_meV_per_atom": 6, "magnetic_order": "none"}, "run_times": {"this_property": ["Our DFT code, r²SCAN single point with Bader charges (4 atoms, 2,352 k-points): 60 s on 4 vCPUs (AMD EPYC)."]}}